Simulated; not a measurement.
{"formula": "IrB3", "space_group": "P-6m2", "property": "optical response and colour of a metal", "method": {"name": "r²SCAN", "program": "dft", "known_error": "In our tests on 21 metals, its reflectance near 633 nm missed the measured one by 4 percentage points in the median, but by 19 to 28 in copper, TiN and AuAl₂, and in an earlier test by 38 in VN."}, "notes": ["The spectrum is that of independent particles, without local fields or spin–orbit coupling. The free electrons' damping isn't calculated, but taken as 0.1 eV. The transitions between bands are smeared by 0.1 eV, and their lifetimes, which would smooth peaks and dips, are left out.", "The lowest plasmon is taken as the first energy at which ε₁ rises through zero with an ε₂ under 2, or under 5 if that zero is sharp. The strongest peak of energy loss can lie far higher."], "values": {"unscreened_plasma_energy_of_free_electrons_eV": 7.13, "least_unscreened_plasma_energy_over_polarisations_eV": 5.25, "polarisation_of_plasmon_and_onset": "along c", "lowest_plasmon_eV": 2.72, "interband_onset_eV": null, "width_of_clear_window_above_plasmon_eV": 0.0, "reflectance_percent": {"450 nm": 24, "550 nm": 39, "633 nm": 43, "650 nm": 44}, "permittivity_at_633_nm": {"ε1": -3.5, "ε2": 5.5}, "dip_in_reflectance": {"wavelength_nm": 440, "reflectance_percent": 24}, "interband_ε2": {"0.5 eV": 42, "0.75 eV": 16, "1 eV": 7.3, "1.25 eV": 5.4, "1.5 eV": 4.5, "2 eV": 4.8, "3 eV": 5.2, "5 eV": 12}, "plasmonic_quality_−ε1/ε2_at_633_nm": 0.63, "colour_CIELAB": {"L*": 68, "a*": -2, "b*": 16, "C*": 17}, "sunlight_absorbed_by_an_opaque_piece_percent": 42, "daylight_through_a_10_nm_film_percent": 54, "width_of_hyperbolic_range_eV": 0.22, "absorption_of_a_small_sphere_in_water_um2_per_um3": {"400 to 700 nm": 18, "700 to 1350 nm": 11}, "mean_interband_ε2_from_800_to_2500_nm": 13}, "structure": {"cell": {"a": 2.919, "c": 4.608}, "sites": [["Ir", "1a", 0, 0, 0], ["B", "1b", 0, 0, 0.5], ["B", "2h", "1/3", "2/3", 0.3278]], "relaxed_in": "r²SCAN", "starting_structure": "a calculated one from the Open Quantum Materials Database"}, "ground_state": {"method": "r²SCAN", "program": "dft", "energy_above_hull_meV_per_atom": 132, "magnetic_order": "none"}, "notes_on_the_results": {"notes": ["A reflectance is a flat surface's at normal incidence, and the colour is that of its mirror reflection in daylight. They and ε are means over polarisations. The film is free-standing, and the sunlight is AM1.5G. The sphere is far smaller than the wavelength, and a value for a range is a mean over photon energy. The dip is the lowest clear local minimum from 390 to 750 nm, and its place is only rough.", "The crystal is so anisotropic that the film is calculated from the whole tensor of ε, and not from its mean. The film's value is the daylight that passes through flat grains which are much wider than the wavelength, averaged over all their orientations, for unpolarised light that falls face on. A single crystal 10 nm thick would pass 49 to 64%, depending on its orientation. A film whose grains are far smaller than its thickness would pass 53%, by Bruggeman's effective medium. We haven't tested either model of the grains against a measured film, and grains of a size between them can give a value outside both.", "The free electrons' plasma energy is 7.13 eV (5.2 across c and 9.9 along c). The plasmon is given for light polarised along c, where the crystal conducts best. With the transitions between bands, the lowest plasmon lies at 2.72 eV, where that polarisation's ε₁ rises through zero and ε₂, with the free electrons' part, is 3.1. With such a loss a zero counts only if its width is under a fifth of its energy, and this one's width is 0.32 eV. By axis, the lowest plasmons are: none under 8 eV (a zero at 1.77 eV is too damped) across c and 2.72 eV along c.", "Up to 8 eV, the mean ε₂ of the transitions between bands has local peaks of 42 at 0.5 eV, 13 at 3.5 eV and 12 at 5.0 eV. For light polarised along c, the ε₂ of the transitions between bands is already over 1 at 0.3 eV, the lowest energy that is looked at, so no onset is given. It is over 1 at the plasmon, so no clear window, in which it would stay under 1, opens there.", "At 633 nm, by axis, ε is 2.0 + 4.7i across c and −14 + 7.1i along c. Depending on the polarisation, it reflects 24% across c and 81% along c, a contrast of 57 points.", "Between 0.5 and 5 eV, a small sphere of it in water absorbs with its most prominent peak at 2.55 eV, where its cross-section for each volume is 32 μm² per μm³ and ε is −3.2 + 3.5i for the polarisation that absorbs most. The sphere's plasmon needs ε₁ near −3.5 and a small ε₂.", "From 2.31 eV to 2.53 eV the crystal is hyperbolic: ε₁ is negative for one polarisation and positive for another, and in both larger in size than ε₂. The loss matters least at 2.45 eV, where ε is 5.2 + 3.8i across c and −5.3 + 3.9i along c. Its lower end is set by the positive ε₁, and just beyond it ε is 4.2 + 4.3i across c. Its upper end is set by the negative ε₁, and just beyond it ε is −3.4 + 3.5i along c."]}, "run_times": {"this_property": ["r²SCAN single point with independent-particle optics (4 atoms, 2,250 k-points, 32 bands, k·p interpolation between the k-points): 26 s on 4 vCPUs (Intel Xeon)."]}}